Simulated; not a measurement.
{"formula": "SiAsS3", "space_group": "C2/m", "property": "spin–orbit splittings at the band edges", "method": {"name": "r²SCAN with spin–orbit coupling", "program": "dft", "known_error": "In our tests on 11 semiconductors with no atom heavier than tellurium, r²SCAN's split-off energies were typically 5% under the measured ones (in Carrier and Wei, arXiv:cond-mat/0403409), while its gaps are usually too narrow, and its spin splittings have had only one test against measurement (Sakano et al., arXiv:1205.3005)."}, "notes": ["The bands, and so the gap, were made self-consistent with spin–orbit coupling, with no atom moved.", "The crystal has an inversion, which with time reversal keeps every level twofold, so no band's spins are split.", "Coordinates of k are in the reciprocal axes of the conventional cell.", "The remaining notes are on the crystal's structure and ground state.", "The gap in r²SCAN+rVV10 is typically 20 to 30% too narrow, by our tests."], "structure": {"cell": {"a": 13.518, "b": 3.459, "c": 9.608, "beta": 96.92}, "sites": [["Si", "4i", 0.0934, 0, 0.3086], ["As", "4i", 0.4088, 0, 0.0438], ["S", "4i", 0.0616, 0, 0.7626], ["S", "4i", 0.1726, 0, 0.1316], ["S", "4i", 0.3669, 0, 0.5594]], "relaxed_in": "r²SCAN+rVV10", "starting_structure": "a calculated one from the Alexandria database"}, "values": {"r²SCAN_gap_without_the_coupling_eV": 1.95, "r²SCAN_gap_with_the_coupling_eV": 1.9, "valence_top_at": "near k = (0.01, 0.09, −0.49)", "conduction_bottom_at": "zone-boundary point k = (0, 0, 0.5)", "valence_spin_splitting_meV": 0, "valence_spin_splitting_coefficient_α_eV_Å": 0, "conduction_spin_splitting_meV": 0, "conduction_spin_splitting_coefficient_α_eV_Å": 0}, "ground_state": {"method": "r²SCAN+rVV10", "program": "dft", "energy_above_hull_meV_per_atom": 97, "magnetic_order": "none"}, "notes_on_the_results": {"notes": ["Without the coupling, neither edge is a threefold level that lies clear of the other bands, so no split-off energy is given."]}, "run_times": {"this_property": ["r²SCAN single point, 2 runs (10 atoms): 8 s (60 k-points) and 20 s (180 k-points) on 4 vCPUs.", "r²SCAN single point with band energies (10 atoms, 60 k-points, bands at 89 k-points): 7 s on 16 vCPUs (AMD EPYC).", "r²SCAN single point with band energies, 3 runs (10 atoms, 60 k-points): from 10 s (bands at 30 k-points) to 18 s (bands at 59 k-points) on 4 vCPUs, summing to 39 s.", "r²SCAN+SOC single point with band energies (10 atoms, 60 k-points, with a search for the band edges over many further k-points): 16 s on 16 vCPUs (AMD EPYC).", "Together these used 11 vCPU-minutes."]}}